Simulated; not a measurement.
{"formula": "U2Ni3CuSi4", "space_group": "P-4m2", "property": "electric field gradients and quadrupole couplings", "method": {"name": "r²SCAN", "program": "our DFT code", "known_error": "In our tests on 74 crystals, none a known magnet or with a U, 83 quadrupole couplings lay typically 10% from the measured ones, but small ones can be far off, and in four salts with nearly degenerate d orbitals Fe's Mössbauer splittings were mostly 1.6 to 3 times too large."}, "notes": ["The gradients are for atoms at rest. Vzz is the tensor's principal value of largest size. A coupling is the size of eQVzz/h, for the isotope's tabulated quadrupole moment Q (Stone, IAEA, INDC(NDS)-0833, 2021). A site's number counts its element's sites in the structure's order.", "Spin–orbit coupling is left out, which can move the gradients at and beside U. In our tests it moved some heavy elements' by next to nothing, and Bi's in Bi₂Se₃ by over half.", "The gradients are those of the magnetic state, whose order, uneven filling of the orbitals or slight distortion can give a site a gradient or an asymmetry that the structure's symmetry forbids. Where it makes a site's atoms differ, the largest is given. An NQR line leaves out the hyperfine field of that order, which would split it.", "The remaining notes are on the crystal's structure and ground state.", "A partly filled 5f shell has several states in r²SCAN, and a calculation can end in one that is up to 0.1 eV per atom above the lowest, with another gap and another ranking of the magnetic orders. In our tests, r²SCAN's volumes for metals with moments on uranium ran from 4% too small to 7% too large.", "DFT can miss strong correlation in the 5f bands of uranium, so the real states at the Fermi level may be quite different.", "r²SCAN can give a metal moments that are too large, or that the real one lacks, and can choose the wrong order."], "caution": "Some of these results are doubtful; see the notes after them.", "structure": {"cell": {"a": 4.034, "c": 9.257}, "sites": [["U", "2g", 0, 0.5, 0.2506], ["Ni", "1a", 0, 0, 0], ["Ni", "2g", 0, 0.5, 0.6196], ["Cu", "1b", 0.5, 0.5, 0], ["Si", "1c", 0.5, 0.5, 0.5], ["Si", "1d", 0, 0, 0.5], ["Si", "2g", 0, 0.5, 0.8661]], "relaxed_in": "r²SCAN", "starting_structure": "a calculated one from the Alexandria database"}, "values": {"sites": {"U": {"Vzz_1e21_V_per_m2": null}, "Ni1": {"Vzz_1e21_V_per_m2": -0.71, "asymmetry": 0.6, "isotope": "61Ni", "quadrupole_coupling_size_MHz": 2.79, "highest_NQR_line_MHz": 1.48}, "Ni2": {"Vzz_1e21_V_per_m2": 0.4, "asymmetry": 1.0, "isotope": "61Ni", "quadrupole_coupling_size_MHz": 1.57, "highest_NQR_line_MHz": 0.906}, "Cu": {"Vzz_1e21_V_per_m2": -1.18, "asymmetry": 0.23, "Vzz_axis": "along c", "isotope": "63Cu", "quadrupole_coupling_size_MHz": 6.3, "highest_NQR_line_MHz": 3.18}, "Si1": {"Vzz_1e21_V_per_m2": -3.38, "asymmetry": 0.02}, "Si2": {"Vzz_1e21_V_per_m2": -3.46, "asymmetry": 0.02}, "Si3": {"Vzz_1e21_V_per_m2": -0.77, "asymmetry": 0.27}}}, "ground_state": {"method": "r²SCAN", "program": "our DFT code", "energy_above_hull_meV_per_atom": 1, "magnetic_order": "antiferromagnetic"}, "notes_on_the_results": {"notes": ["In 10²¹ V/m², Vzz comes out as +11.8 (asymmetry 0.32) at U. That isn't given as a value, since the f shell may be partly filled, and this calculation can't be relied on for which of its orbitals are filled.", "By Löwdin's projections, Cu's d orbitals hold 9.63 electrons, and dxy + dx²−y² − (dxz + dyz)/2 − dz² is +0.04, with z along the axis of Vzz. These counts move charge from anions to cations, so they compare only between sites with like neighbours, and to about 0.03 electron. A positive imbalance makes Vzz more positive, but uneven p orbitals, which aren't counted, often outweigh it.", "The gradient at Ni1 and Ni2 is less sure than the known error says. In our repeats of gradients over 0.3 × 10²¹ V/m² that passed our other checks, our DFT code's and VASP's sizes differed by over a quarter at 17 of 48 sites of Ni and 12 of 44 of Ir, against 4% of all others.", "At Ni1, Ni2, Si1, Si2 and Si3, a coarser mesh of k-points may change the gradient by up to a quarter, or by 0.04 × 10²¹ V/m² where it is small.", "Where the asymmetry is near 1, Vzz's sign and axis say little.", "The remaining notes are on the crystal's structure and ground state.", "The ground state's moments on uranium are the spins alone, without the orbital moments that spin–orbit coupling brings. The real moments on uranium, and their order, may be quite different, and in many such metals they vanish."]}, "run_times": {"this_property": ["Our DFT code, r²SCAN single point with electric field gradients, 2 runs (20 atoms, spin-polarised): 2.8 min (294 k-points) and 4.8 min (640 k-points) on 16 vCPUs (AMD EPYC).", "Our DFT code, r²SCAN single point (20 atoms, 294 k-points, spin-polarised): 2.8 min on 16 vCPUs (AMD EPYC).", "Together these used 2.8 vCPU-hours."]}}